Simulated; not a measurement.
{"formula": "Ba3AgGa", "space_group": "C2/m", "property": "electric field gradients and quadrupole couplings", "method": {"name": "r²SCAN", "program": "dft", "known_error": "In our tests on 74 crystals, none a known magnet or with a U, 83 quadrupole couplings lay typically 10% from the measured ones, but small ones can be far off, and in four salts with nearly degenerate d orbitals Fe's Mössbauer splittings were mostly 1.6 to 3 times too large."}, "notes": ["The gradients are for atoms at rest. Vzz is the tensor's principal value of largest size. A coupling is the size of eQVzz/h, for the isotope's tabulated quadrupole moment Q (Stone, IAEA, INDC(NDS)-0833, 2021). A site's number counts its element's sites in the structure's order.", "The remaining notes are on the crystal's structure and ground state.", "r²SCAN can give a metal moments that are too large, or that the real one lacks, and can choose the wrong order."], "caution": "Some of these results are doubtful; see the notes after them.", "values": {"sites": {"Ba1": {"Vzz_1e21_V_per_m2": -4.21, "asymmetry": 0.51, "isotope": "137Ba", "quadrupole_coupling_size_MHz": 24.0, "highest_NQR_line_MHz": 12.5}, "Ba2": {"Vzz_1e21_V_per_m2": 8.73, "asymmetry": 0.88, "isotope": "137Ba", "quadrupole_coupling_size_MHz": 49.8, "highest_NQR_line_MHz": 27.9}, "Ba3": {"Vzz_1e21_V_per_m2": -9.27, "asymmetry": 0.77, "isotope": "137Ba", "quadrupole_coupling_size_MHz": 52.9, "highest_NQR_line_MHz": 28.9}, "Ag": {"Vzz_1e21_V_per_m2": -3.66, "asymmetry": 0.53}, "Ga": {"Vzz_1e21_V_per_m2": 5.87, "asymmetry": 0.82, "Vzz_axis": "at 90° to its shortest bond (to Ga)", "isotope": "69Ga", "quadrupole_coupling_size_MHz": 24.3, "highest_NQR_line_MHz": 13.4}}}, "structure": {"cell": {"a": 23.782, "b": 4.454, "c": 8.283, "beta": 99.82}, "sites": [["Ba", "4i", 0.0136, 0, 0.2491], ["Ba", "4i", 0.1831, 0, 0.1431], ["Ba", "4i", 0.359, 0, 0.3555], ["Ag", "4i", 0.4331, 0, -0.0023], ["Ga", "4i", 0.2444, 0, 0.5725]], "relaxed_in": "r²SCAN", "starting_structure": "a calculated one from the Alexandria database"}, "ground_state": {"method": "r²SCAN", "program": "dft", "energy_above_hull_meV_per_atom": 43, "magnetic_order": "ferromagnetic", "kind_of_order_is_decided_in_this_method": false}, "notes_on_the_results": {"notes": ["By Löwdin's projections, Ga's p orbital along the axis of Vzz holds 0.72 electrons, and the two across it 0.79 each on average. These counts move charge from anions to cations, so they compare only between sites with like neighbours, and to about 0.03 electron. In our tests an imbalance of under 0.2 electron followed the gradient poorly.", "At Ba1, Ba2, Ba3 and Ag, a coarser mesh of k-points may change the gradient by up to a quarter, or by 0.04 × 10²¹ V/m² where it is small.", "The gradients are those of the magnetic state, whose order, uneven filling of the orbitals or slight distortion can give a site a gradient or an asymmetry that the structure's symmetry forbids. Where it makes a site's atoms differ, the largest is given. Vzz runs from −4.21 to −3.96 at Ba1, from +8.20 to +8.73 at Ba2, from −9.27 to −8.99 at Ba3 and from −3.66 to −3.51 at Ag. An NQR line leaves out the hyperfine field of that order, which would split it.", "Where the asymmetry is near 1, Vzz's sign and axis say little."]}, "run_times": {"this_property": ["r²SCAN single point with electric field gradients, with its SCF unconverged, 4 runs (10 atoms, spin-polarised): from 7.9 min (480 k-points) to 49 min (972 k-points) on 16 vCPUs, summing to 1.8 h.", "r²SCAN single point with electric field gradients, 2 runs (10 atoms, spin-polarised): 11 min (480 k-points) and 47 min (972 k-points) on 32 vCPUs (AMD EPYC).", "r²SCAN single point (10 atoms, 225 k-points, spin-polarised): 13 min on 16 vCPUs (AMD EPYC).", "Together these used 63 vCPU-hours."]}}